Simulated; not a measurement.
{"subject": "Segregation of Si to the coincidence interface of Ru(0001) with N-terminated wurtzite AlN(000-1)", "series": ["Guests at the coincidence interface of Ru(0001) with N-terminated wurtzite AlN(000-1), in which the guest changes", "Si at the interfaces of Ru (hcp), in which the other material or the faces that meet changes"], "method": "Plane-wave PAW r²SCAN, at a cutoff of 510 eV, with no spin–orbit coupling, zero-point energy or entropy. The periodic cell has 156 sites and one guest for every 0.76 nm² of the interface, 9.4 Å from its images. Its size is fixed, and its second interface, whose atoms are held, is 15.0 Å away across the Ru. The learned potential PET-MAD proposed forms at the interface from 50 starts. r²SCAN relaxed 5 of those forms, mostly the likeliest to be lowest. The perfect crystal, in a cell of 96 sites, was searched likewise. The starts had the guest both on sites and in holes, and an atom that it replaces goes to the perfect crystal. A guest beside a vacancy wasn't tried, and a large one may lie lower there. Nor was it tried on the sites of the AlN or inside that, where it may lie lower. Relaxations ran to 0.015 eV/Å, looser than the program's default, on 6 k-points with a Gaussian smearing of 0.25 eV. Each energy is a single point on 31 k-points, at a smearing of 0.15 eV, with a search for lower electronic states, extrapolated to no smearing. In those the program solves a few k-points and interpolates to the rest, which isn't its default, and the search's trials take a coarser mesh. The other cells' meshes are about as dense. The other methods are such single points on r²SCAN's lowest structures, scaled to their own volume of Ru: PBEsol (480 eV, lengths × 0.9954) and RPBE (480 eV, lengths × 1.0116). Neighbours are an element's atoms up to 1.25 times as far as its nearest. A segregation energy is a form's energy less that of the guest's lowest form in the perfect crystal, so a negative one means that the interface binds it. Whether the guest would dissolve or precipitate isn't tested.", "known_errors": "In our tests on 6 cases at interfaces, twice the area moved the lowest segregation energy by 0.04 eV on average (8% of the mean size, and at most 0.11 eV), and the change in the work of separation by 0.07 eV on average (8% of the mean size, and at most 0.18 eV). Harder searches on other potentials found a form over 0.05 eV lower, in the bulk or at the interface, in none of 20 random cases, and on the faces in 4 of 20. None of those tests had a compound wire or SiO2. ", "lab_check": "Too few measurements could be compared to pass or fail our segregation energies at interfaces. Against the only one, a loosely measured enthalpy at Al's interface with Al₂O₃, r²SCAN bound the guest too weakly, by 57% of the measured size.", "clean_interface": {"method": "r²SCAN", "surface_cells_of_wire_and_partner": [4, 3], "angle_between_their_shortest_lattice_vectors_deg": 30.0, "wire_strain_percent": 0, "partner_principal_strains_percent": [0.5, 0.5], "wire_thickness_A": 15.0, "partner_thickness_A": 10.3, "wire_atoms_in_a_full_layer": 12, "wire_atoms_added_at_the_interface": 0, "wires_outer_layers": [{"atoms": 12, "spacing_from_the_partners_first_layer_A": 2.09}], "pairs_across_the_interface": {"Ru-Al": {"shortest_A": 2.83, "within_3.2_A": {"pairs_per_nm2": 11.8, "mean_A": 2.83}}, "Ru-N": {"shortest_A": 2.2, "within_2.6_A": {"pairs_per_nm2": 11.8, "mean_A": 2.2}}}, "work_of_separation_J_m2": 3.52, "work_of_parting_one_layer_within_the_wire_J_m2": 5.36, "found_by": "learned potentials' searches over translations and the number of the wire's atoms, with the lowest forms relaxed in r²SCAN. The orientation and termination were chosen, and the interface was kept sharp."}, "in_the_perfect_crystal": [{"form": "in place of Ru", "r²SCAN": {"site_without_the_guest": {"neighbours": "12 Ru at a mean 2.67 Å", "Voronoi_volume_A3": 13.5}, "guest_to_neighbours_A": {"Ru": [2.64, 2.64, 2.64, 2.64, 2.64, 2.64, 2.71, 2.71, 2.71, 2.71, 2.71, 2.71]}, "guest_Voronoi_volume_A3": 13.5, "largest_move_of_the_host_A": 0.02, "guest_Bader_charge_e": 0.35}}], "at_the_interface": [{"form": "in place of Ru, 1.1 Å from the plane (the roomiest site)", "such_places_per_nm2": 3.95, "r²SCAN": {"site_without_the_guest": {"neighbours": "9 Ru at a mean 2.65 Å, 3 N at a mean 2.80 Å and 3 Al at a mean 3.23 Å", "Voronoi_volume_A3": 13.7}, "guest_to_neighbours_A": {"Ru": [2.42, 2.42, 2.42, 2.48, 2.48, 2.48, 2.88, 2.88, 2.89], "N": [3.01, 3.01, 3.01]}, "guest_Voronoi_volume_A3": 13.4, "largest_move_of_the_host_A": 0.16, "guest_Bader_charge_e": 0.76, "segregation_energy_eV": -0.83}}, {"form": "in place of Ru, 1.0 Å from the plane", "such_places_per_nm2": 11.84, "r²SCAN": {"site_without_the_guest": {"neighbours": "1 N at a mean 2.20 Å, 9 Ru at a mean 2.67 Å and 3 Al at a mean 3.26 Å", "Voronoi_volume_A3": 13.3}, "guest_off_that_site_A": 0.33, "guest_to_neighbours_A": {"N": [1.88], "Ru": [2.41, 2.65, 2.66, 2.67, 2.77, 2.79, 2.82, 2.99]}, "guest_Voronoi_volume_A3": 13.3, "largest_move_of_the_host_A": 0.09, "guest_Bader_charge_e": 0.94, "segregation_energy_eV": -0.44}}, {"form": "in place of Ru, 3.1 Å from the plane (the tightest site)", "such_places_per_nm2": 11.84, "r²SCAN": {"site_without_the_guest": {"neighbours": "12 Ru at a mean 2.65 Å", "Voronoi_volume_A3": 13.2}, "guest_to_neighbours_A": {"Ru": [2.47, 2.48, 2.62, 2.65, 2.65, 2.66, 2.67, 2.68, 2.68, 2.73, 2.74, 2.75]}, "guest_Voronoi_volume_A3": 13.1, "largest_move_of_the_host_A": 0.1, "guest_Bader_charge_e": 0.55, "segregation_energy_eV": 0.15}}, {"form": "in place of Ru, 3.1 Å from the plane", "such_places_per_nm2": 3.95, "r²SCAN": {"site_without_the_guest": {"neighbours": "12 Ru at a mean 2.66 Å", "Voronoi_volume_A3": 13.3}, "guest_to_neighbours_A": {"Ru": [2.53, 2.53, 2.53, 2.66, 2.66, 2.66, 2.7, 2.7, 2.7, 2.73, 2.73, 2.73]}, "guest_Voronoi_volume_A3": 13.2, "largest_move_of_the_host_A": 0.03, "guest_Bader_charge_e": 0.49, "segregation_energy_eV": 0.31}}], "lowest_form": {"segregation_energy_eV": {"r²SCAN": -0.83, "PBEsol": -0.76, "RPBE": -0.83}, "agreement": "The methods agree on the sign. In r²SCAN, PBEsol and RPBE the interface binds the guest. They span 0.07 eV, or 8% of the largest."}, "cohesion": {"method": "The cell is parted between its two materials by 13 Å of vacuum, with a dipole correction, and relaxed. The change in the work of separation is the guest's energy on the faces less that in its lowest form at the interface (Rice and Wang's measure), so a positive one strengthens it and a negative one embrittles it. This is ideal brittle parting, with no plasticity, and it matters only as far as the guest gathers there. r²SCAN relaxed 3 of the potential's forms on the faces. The two materials stay joined at the cell's second interface.", "lab_check": "This sort missed its lab check, of the sign of a guest's effect on adhesion. With the guest in the lowest form that counted on either face, r²SCAN (in some cases r²SCAN+rVV10) had the right sign in 12 of 13 cases where it lowers a measured adhesion, and in 6 of 11 where it raises one (3 of 11 before we found values on oxides' faces unsound, and stopped counting them). With the guest kept on the wire's face those were 9 of 13 and 9 of 11. Most of the measurements are loose, and a bare face can be far more reactive than a real one.", "doubts": ["Some of these results are doubtful; see the notes after them."], "with_the_guest_on_the_face_of_the_wire": {"form": "in place of Ru, in the outermost plane of the face of Ru", "r²SCAN": {"site_without_the_guest": {"neighbours": "9 Ru at a mean 2.66 Å"}, "guest_to_neighbours_A": {"Ru": [2.59, 2.59, 2.59, 2.71, 2.71, 2.71, 2.71, 2.71, 2.71]}, "largest_move_of_the_host_A": 0.05, "guest_Bader_charge_e": 0.16, "change_in_work_function_eV": -0.04, "segregation_energy_eV": -1.17}, "change_in_work_of_separation_eV_per_guest": {"r²SCAN": -0.34, "PBEsol": -0.44, "RPBE": -0.24}, "at_this_coverage": {"r²SCAN": {"J_m2": -0.07, "percent_of_the_clean_work": -2.0}}, "agreement": "The methods agree on the sign. In r²SCAN, PBEsol and RPBE it lowers the work of this parting, which isn't the easiest. They span 0.20 eV, or 45% of the largest."}, "with_the_guest_on_the_face_of_the_other_material": {"form": "added, 0.7 Å beyond the outermost plane of the face of AlN", "r²SCAN": {"guest_to_neighbours_A": {"N": [1.7, 1.7, 1.71]}, "largest_move_of_the_host_A": 0.33, "guest_Bader_charge_e": 2.82, "change_in_work_function_eV": -0.02, "segregation_energy_eV": -2.75}, "change_in_work_of_separation_eV_per_guest": {"r²SCAN": -1.92, "PBEsol": -3.04, "RPBE": -2.22}, "at_this_coverage": {"r²SCAN": {"J_m2": -0.4, "percent_of_the_clean_work": -11.5}}, "agreement": "The methods agree on the sign. In r²SCAN, PBEsol and RPBE it lowers the work of separation of the interface. They span 1.12 eV, or 37% of the largest."}, "notes_on_the_results": {"doubts": ["In r²SCAN, PBEsol and RPBE, on the faces, the cell without the guest is magnetic, and the guest can change its moments."]}}, "structure": {"about": "The lowest form at the interface, relaxed in r²SCAN, in Å, from the guest outwards. The interface is normal to z.", "cell": [[8.113, 4.684, 0.0], [-8.113, 4.684, 0.0], [0.0, 0.0, 25.293]], "atoms": "Si 0.00 0.00 0.00; Ru -2.40 0.00 0.30; Ru 1.20 2.08 0.30; Ru 1.20 -2.08 0.30; Ru -0.03 -1.58 -1.91; Ru 1.39 0.77 -1.91; Ru -1.36 0.82 -1.91; Ru -1.43 -2.49 0.26; Ru 2.87 0.01 0.26; Ru -1.45 2.48 0.26; N 0.91 1.59 2.39; N 0.92 -1.59 2.39; N -1.83 0.00 2.39; Al 1.79 0.00 2.91; Al -0.90 1.55 2.91; Al -0.90 -1.55 2.91; Ru -2.69 -1.55 -1.78; Ru 0.01 3.10 -1.78; Ru 2.69 -1.56 -1.78; Ru 0.00 0.00 -3.95; N 3.58 -0.01 2.34; N -1.79 3.11 2.34; N -1.80 -3.10 2.34; Ru -4.02 0.75 -1.79; Ru 1.36 -3.85 -1.79; Ru 2.66 3.10 -1.79; Ru 4.07 0.82 -1.81; Al 1.81 3.13 2.90; Al 1.80 -3.13 2.90; Al -3.62 0.00 2.90; Ru -4.13 -2.18 0.27; Ru -4.15 2.20 0.27; Ru -2.71 -0.01 -3.95; Ru 1.34 2.35 -3.95; Ru 1.37 -2.34 -3.95; Ru -1.38 -2.36 -3.96; Ru -1.35 2.38 -3.96; Ru 2.73 -0.02 -3.96; N 1.80 0.00 4.81; N -0.90 1.56 4.81; N -0.90 -1.56 4.81; N -4.50 -1.57 2.33; N -4.51 1.58 2.33; Ru 5.41 0.00 0.19; Ru -5.41 0.00 0.22; Al 4.51 1.56 2.89; Al 4.51 -1.56 2.89; Al 0.90 1.56 5.38; Al 0.90 -1.57 5.38; Al -1.81 0.00 5.38; Ru 5.37 -1.57 -1.81; N 1.81 3.13 4.81; N 1.81 -3.13 4.81; N -3.62 0.00 4.81; Ru -4.06 -2.33 -3.92; Ru -4.07 2.33 -3.92; Ru 0.00 -1.57 -6.08; Ru 1.36 0.78 -6.08; Ru -1.36 0.78 -6.08; Al 3.60 0.00 5.38; Al -1.80 3.12 5.38; Al -1.80 -3.12 5.38; Ru -5.41 0.00 -3.91; Ru 5.41 0.00 -3.93; N 4.51 1.56 4.80; N 4.51 -1.56 4.80; Ru 0.00 3.13 -6.08; Ru 2.71 -1.56 -6.08; Ru -2.71 -1.56 -6.08; Ru 6.79 0.75 -1.81; Al -4.51 -1.56 5.38; Al -4.51 1.56 5.38; Ru -4.06 0.78 -6.08; Ru 4.06 0.79 -6.08; N 0.90 1.56 7.28; N 0.90 -1.56 7.28; N -1.80 0.00 7.28; N -7.23 -0.01 2.33; Al 7.21 0.00 2.89; Ru -7.94 -0.02 0.27; Al 1.80 0.00 7.85; Al -0.90 1.56 7.85; Al -0.90 -1.56 7.85; N 3.61 0.00 7.28; N -1.80 3.12 7.28; N -1.81 -3.13 7.28; Ru 0.00 0.00 -8.20; Ru 5.40 -1.56 -6.08; Ru -5.41 -1.56 -6.08; Al 1.80 3.12 7.86; Al 1.80 -3.12 7.86; Al -3.60 0.00 7.86; N 7.21 0.00 4.80; Ru -1.35 -2.33 -8.23; Ru 2.70 0.00 -8.23; Ru -1.35 2.34 -8.23; Ru 1.36 2.35 -8.22; Ru 1.36 -2.35 -8.23; Ru -2.71 0.00 -8.23; N -4.51 -1.56 7.28; N -4.51 1.56 7.28; Ru -8.10 -0.01 -3.92; Al -7.21 0.00 5.38; Ru -6.76 0.78 -6.08; Ru 6.76 0.77 -6.08; Al 4.51 1.56 7.86; Al 4.51 -1.56 7.86; Ru 4.06 2.34 -8.23; Ru 4.06 -2.34 -8.22; Ru 5.41 0.00 -8.22; Ru -5.41 0.00 -8.22; N 1.81 0.00 9.76; N -0.91 1.57 9.76; N -0.91 -1.57 9.76; N -7.21 0.00 7.28; N 1.80 3.12 9.76; N 1.80 -3.12 9.76; N -3.60 0.00 9.76; Ru -1.36 0.76 -10.34; Ru 1.34 0.80 -10.34; Ru 0.02 -1.55 -10.34; Al 0.89 1.54 10.38; Al 0.89 -1.54 10.38; Al -1.78 0.00 10.38; Al 7.21 0.00 7.86; Ru 0.00 3.12 -10.33; Ru -2.70 -1.56 -10.33; Ru 2.70 -1.56 -10.33; N 4.50 1.57 9.76; N 4.50 -1.57 9.76; Al -1.81 3.14 10.38; Al 3.63 0.00 10.38; Al -1.81 -3.14 10.38; Ru 4.05 0.76 -10.34; Ru -1.37 -3.89 -10.34; Ru -2.68 3.13 -10.34; Ru -4.07 0.80 -10.34; Al -4.52 1.54 10.38; Al -4.52 -1.54 10.38; Ru 8.11 0.00 -8.22; Ru -5.39 -1.56 -10.34; N 7.22 0.00 9.76; Ru -6.77 0.76 -10.34; Ru 0.00 0.00 -12.44; Al -7.19 0.00 10.38; Ru 2.70 -0.01 -12.41; Ru -1.34 2.34 -12.41; Ru -1.36 -2.33 -12.41; Ru 1.35 2.35 -12.41; Ru 1.36 -2.34 -12.41; Ru -2.71 -0.01 -12.41; Ru -0.01 4.67 -12.41; Ru 4.05 -2.33 -12.41; Ru -4.05 -2.34 -12.41; Ru 5.41 0.00 -12.44; Ru -5.41 0.00 -12.44"}, "run_times": ["relaxations with the learned potential PET-MAD, which propose the guest's sites, 3 runs (96 to 156 atoms): 144 to 371 s each on 16 vCPUs (AMD EPYC).", "r²SCAN relaxation, 10 runs (96 to 157 atoms): 80 to 1,158 s each on 8 vCPUs (AMD EPYC, Intel Xeon).", "r²SCAN single point, with a search for lower electronic states, in the DFT code, 2 runs (96 atoms): 664 to 1,075 s each on 8 vCPUs (AMD EPYC, Intel Xeon).", "PBEsol stresses of the perfect crystal, for its lattice, in the DFT code (2 atoms): 13 s on 16 vCPUs (AMD EPYC).", "PBEsol single point, with a search for lower electronic states, in the DFT code, 2 runs (96 atoms): 349 to 578 s each on 8 vCPUs (AMD EPYC).", "RPBE stresses of the perfect crystal, for its lattice, in the DFT code (2 atoms): 13 s on 16 vCPUs (AMD EPYC).", "RPBE single point, with a search for lower electronic states, in the DFT code, 2 runs (96 atoms): 588 to 699 s each on 8 vCPUs (AMD EPYC, Intel Xeon).", "r²SCAN single point, with a search for lower electronic states, in the DFT code, 5 runs (156 atoms): 894 to 1,341 s each on 16 vCPUs (AMD EPYC, Intel Xeon).", "PBEsol single point, with a search for lower electronic states, in the DFT code, 2 runs (156 atoms): 506 to 525 s each on 16 vCPUs (AMD EPYC).", "RPBE single point, with a search for lower electronic states, in the DFT code, 2 runs (156 atoms): 441 to 450 s each on 16 vCPUs (AMD EPYC, Intel Xeon).", "r²SCAN relaxation (156 atoms): 1,212 s on 16 vCPUs (AMD EPYC).", "r²SCAN relaxation, 4 runs (156 to 157 atoms): 39 to 69 s each on one H100.", "r²SCAN single point, with a search for lower electronic states, in the DFT code (156 atoms): 125 s on one H200.", "r²SCAN single point, with a search for lower electronic states, in the DFT code, 3 runs (156 to 157 atoms): 117 to 135 s each on one H100.", "PBEsol single point, with a search for lower electronic states, in the DFT code, 2 runs (156 to 157 atoms): 66 to 100 s each on one H100.", "PBEsol single point, with a search for lower electronic states, in the DFT code (156 atoms): 87 s on one H200.", "RPBE single point, with a search for lower electronic states, in the DFT code, 2 runs (156 to 157 atoms): 69 to 96 s each on one H100.", "RPBE single point, with a search for lower electronic states, in the DFT code (156 atoms): 95 s on one H200."]}